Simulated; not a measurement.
{"formula": "In2UCl4F2", "space_group": "C2/m", "property": "Bader charges", "method": {"name": "r²SCAN+rVV10, with Bader's analysis of the density", "program": "our DFT code", "known_error": "In our tests on over 100 crystals, our DFT code's and VASP's mean charges of an element differed by 0.01 e in the median, and by about 0.3 e at most, in perchlorates, where our DFT code's match a calculation with all the electrons."}, "notes": ["A Bader charge is not an oxidation state: in a salt it's usually smaller, and in an alloy it also counts how the atoms share the space.", "Our own script averages the atoms' charges, and gives any maximum of the density on a bond between two like atoms of a non-metal or metalloid to those atoms.", "The values leave out spin–orbit coupling.", "The remaining notes are on the crystal's structure and ground state.", "A partly filled 5f shell has several states in r²SCAN, and a calculation can end in one that is up to 0.1 eV per atom above the lowest, with another gap and another ranking of the magnetic orders. In our tests against measurement, r²SCAN bound uranium's fluorides and chlorides too strongly, by 0.06 to 0.24 eV per atom, and most at its highest valences.", "The ground state's moments on uranium are the spins alone, without the orbital moments that spin–orbit coupling brings. The real moments on uranium, and their order, may be quite different, or they may vanish.", "r²SCAN puts the filled 5f levels of uranium too high and the empty ones too low, so the real gap may be much wider than r²SCAN's, as it was by 1.5 to 2 eV in our tests of three dioxides.", "With spin–orbit coupling a gap in r²SCAN+rVV10 is usually too narrow, so it needn't be nearer the real one than the gap without.", "r²SCAN+rVV10 can choose the wrong magnetic order, or give one to a crystal that really has none."], "caution": "The crystal's structure or ground state is in some doubt; see the notes after the results.", "structure": {"cell": {"a": 11.096, "b": 7.485, "c": 5.529, "beta": 98.57}, "sites": [["In", "4i", 0.3273, 0, 0.6662], ["U", "2a", 0, 0, 0], ["Cl", "8j", 0.1145, 0.2526, 0.7784], ["F", "4i", 0.1426, 0, 0.2926]], "relaxed_in": "r²SCAN+rVV10", "starting_structure": "a calculated one from the Alexandria database"}, "values": {"mean_charges_e": {"In": 0.85, "U": 2.56, "Cl": -0.71, "F": -0.72}, "mean_basin_volumes_Å3": {"In": 29.2, "U": 18.4, "Cl": 29.7, "F": 15.8}}, "ground_state": {"method": "r²SCAN+rVV10", "program": "our DFT code", "energy_above_hull_meV_per_atom": 71, "magnetic_order": "ferromagnetic", "kind_of_order_is_decided_in_this_method": false}, "notes_on_the_results": {"notes": ["The remaining notes are on the crystal's structure and ground state.", "The crystal's relaxation moved far from the starting structure.", "The magnetic order is undecided, since the lowest states are too close to rank with confidence."]}, "run_times": {"this_property": ["Our DFT code, r²SCAN+rVV10 single point with Bader charges (9 atoms, 192 k-points, spin-polarised): 74 s on 16 vCPUs (Intel Xeon)."]}}